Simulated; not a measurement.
{"formula": "Lu2Sn2O7", "space_group": "Fd-3m", "property": "point defect", "of": {"defect": "interstitial H"}, "method": {"name": "r²SCAN supercell at one k-point, searched from several starting structures in PBEsol, corrected for its size, and set against HSE06's band edges", "program": "VASP 6.6.1, with our DFT code for the band edges and the permittivity, and pydefect 0.10.1 for the correction", "known_error": "Hydrogen's levels were 0.07 eV from measured ones on average in eight semiconductors, though in wide gaps it came out deep where a shallow state is also seen; formation energies were 0.5 eV off for Schottky and Frenkel pairs, nearly all in halides, and a like calculation of neutral oxygen vacancies was 0.8 eV off."}, "notes": ["Charges from +1 to −1 were calculated, in a supercell of 88 atoms whose images lie 10.3 Å apart. There, at one mean-value k-point, away from Γ, VASP relaxed twelve defect structures with PBEsol, and then, with r²SCAN, the best at each charge that the defect held. A relaxation stops, often at its first step in the second functional, once it is predicted to gain under 4 meV more in the first or 8 meV in the second, and that gain is counted. One that runs out of steps may have up to 50 meV left. The size correction (after Kumagai and Oba) uses a static permittivity of 21.", "Only its likeliest places were calculated, so a lower one may have been missed. Only the nearest neighbours are listed, so longer bonds may be left out. HSE06 often makes so wide a gap too narrow, by a few tenths of an eV or, in the widest, by over 2 eV, so levels may lie further from one edge or both than is given, and one just inside the true gap may be missed. The edges' error also passes into the formation energies of charged states, and of those with a shallow or localised carrier.", "The remaining notes are on the crystal's structure and ground state.", "The gap in r²SCAN is typically 20 to 30% too narrow, by our tests."], "caution": "Some of these results are doubtful; see the notes after them.", "values": {"host_band_gap_eV": 4.42, "stable_charges": [1, -1], "transition_levels": [{"charges": "+1/-1", "above_valence_band_eV": 3.37, "below_conduction_band_eV": 1.04}], "formation_energy_with_fermi_level_at_valence_band_top_eV": {"+1": -1.43, "-1": 5.32}, "formation_energy_with_fermi_level_in_mid_gap_eV": 0.78, "growth_for_these_energies": {"favours_the_defect": "most", "chemical_potentials_from_elements_at_0_K_eV": {"H": -0.71}, "in_equilibrium_with": ["H₂ gas at 1000 K and 1 bar"]}}, "structure": {"origin_choice": 2, "cell": {"a": 10.3}, "sites": [["Lu", "16c", 0, 0, 0], ["Sn", "16d", 0.5, 0.5, 0.5], ["O", "8a", 0.125, 0.125, 0.125], ["O", "48f", 0.4098, 0.125, 0.125]], "relaxed_in": "r²SCAN", "starting_structure": "a calculated one from the Materials Project"}, "ground_state": {"method": "r²SCAN", "program": "our DFT code", "energy_above_hull_meV_per_atom": 0, "magnetic_order": "none"}, "notes_on_the_results": {"notes": ["Aligned by the mean electrostatic potential, HSE06's valence-band top lies 0.72 eV below r²SCAN's, and its conduction-band bottom 0.21 eV above r²SCAN's, whose gap is 3.49 eV with the supercell's settings. These values leave out spin–orbit coupling, which narrows the ground state's gap by 0.02 eV. Unless it is said below, a deep level stays put while those edges move, so its depth changes by that edge's shift.", "The level (+1/−1) takes more than one electron at once (negative U), and there the charge 0 lies 0.72 eV higher with its electron self-trapped (and its self-interaction taken out).", "At a charge of +1, it has 1 O at 0.99 Å. At a charge of −1, it has 4 Sn at 2.14 Å and 6 O at 2.35 Å.", "These further numbers aren't settled. The distortion that traps the electron costs 1.72 eV, so that its light would peak at 2.37 eV.", "With the Fermi level at the valence-band top, the formation energy is 2.67 eV at a charge of 0. By these runs that charge is never stable.", "H₂ is taken as no richer than at 1000 K and 1 bar, and all else is at 0 K. Steam and hydrogen's other gaseous compounds are counted only as solids at 0 K, so in a crystal that hydrogen reduces easily the true formation energy is higher. With the Fermi level less than 1.43 eV above the valence-band top its energy is below zero, so it would form until it had pushed the Fermi level back."]}, "run_times": {"this_property": ["Our DFT code, r²SCAN single point (22 atoms, 4×4×4 k-mesh): 11 s on 4 vCPUs (AMD EPYC).", "Our DFT code, HSE06 single point (22 atoms, 3×3×3 k-mesh): 21 s on 16 vCPUs (AMD EPYC).", "Our DFT code, r²SCAN single point with band energies (22 atoms, 4×4×4 k-mesh, bands at 4 k-points): 11 s on 4 vCPUs (AMD EPYC).", "Our DFT code, r²SCAN DFPT Γ-point phonons, permittivity and Born charges with their ground state (22 atoms, 4×4×4 k-mesh, further k-points of its own for the field's response): 65 s on 16 vCPUs (AMD EPYC).", "pydefect, finite-size charge corrections, 16 runs: 2 to 6 s each on 4 vCPUs, summing to 44 s.", "Its runs, timed or not, include those on the perfect crystal, and any on an element, but not those behind its hull of competing phases."]}}